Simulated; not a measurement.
{"formula": "SiC", "space_group": "R3m", "property": "point defect", "of": {"defect": "C vacancy", "site": ["C", "3a", 0, 0, 0.2395]}, "method": {"name": "DD-RSH-CAM supercell at one k-point, with the atoms held where r²SCAN left them after a search in PBEsol, and corrected for its size", "program": "VASP 6.6.1, with our DFT code for the band gap and the permittivities, and pydefect 0.10.1 for the correction", "known_error": "Seven anion vacancies' levels were 0.2 eV from measured ones on average."}, "notes": ["The remaining notes are on the crystal's structure and ground state.", "The gap in r²SCAN is typically 20 to 30% too narrow, by our tests."], "caution": "Some of these results are doubtful; see the notes after them.", "structure": {"cell": {"a": 3.079, "c": 60.41}, "sites": [["Si", "3a", 0, 0, 0], ["Si", "3a", 0, 0, 0.0834], ["Si", "3a", 0, 0, 0.2083], ["Si", "3a", 0, 0, 0.2917], ["Si", "3a", 0, 0, 0.4584], ["Si", "3a", 0, 0, 0.5833], ["Si", "3a", 0, 0, 0.7084], ["Si", "3a", 0, 0, 0.8333], ["C", "3a", 0, 0, 0.0312], ["C", "3a", 0, 0, 0.1146], ["C", "3a", 0, 0, 0.2395], ["C", "3a", 0, 0, 0.3229], ["C", "3a", 0, 0, 0.4896], ["C", "3a", 0, 0, 0.6147], ["C", "3a", 0, 0, 0.7397], ["C", "3a", 0, 0, 0.8646]], "relaxed_in": "r²SCAN", "starting_structure": "a measured one from the Crystallography Open Database"}, "values": {"host_band_gap_eV": 2.84, "stable_charges": [2, 1, 0], "transition_levels": [{"charges": "+2/+1", "above_valence_band_eV": 1.67, "below_conduction_band_eV": 1.17}, {"charges": "+1/0", "above_valence_band_eV": 1.87, "below_conduction_band_eV": 0.97}]}, "ground_state": {"method": "r²SCAN", "program": "our DFT code", "energy_above_hull_meV_per_atom": 0, "magnetic_order": "none"}, "notes_on_the_results": {"notes": ["Charges from +4 to −2 were calculated, in a supercell of 144 atoms whose images lie 9.2 Å apart. There, at one mean-value k-point, away from Γ, VASP relaxed 19 defect structures with PBEsol, and then, with r²SCAN, the best at each charge that the defect held. A relaxation stops, often at its first step in the second functional, once it is predicted to gain under 4 meV more in the first or 8 meV in the second, and that gain is counted. One that runs out of steps may have up to 50 meV left. The size correction (after Kumagai and Oba) uses a static permittivity of 9.8 to 10.1 by axis. Of three sites it is on the one that is lowest at a charge of +4, by 0.01 and 0.15 eV in PBEsol. Its other charges were started only there, and on another site its levels may differ. Of the eight sites that C has, only three were calculated.", "VASP then ran DD-RSH-CAM on five of the defect's structures and on the perfect cell, with the atoms held. Those are the states that were stable in r²SCAN or might become so, and the hybrid hasn't tested any other charge. The valence-band top is the perfect cell's highest level, moved by r²SCAN's step from its k-point to the true top, and the gap of 2.8 eV is DD-RSH-CAM's by our DFT code. DD-RSH-CAM's share of exact exchange falls from 100% at short range to 15% at long range, which is the inverse of the crystal's electronic permittivity, and is half way between at 0.3 Å.", "As the Fermi level rises through the gap, the defect's charge goes from +2 to +1, then 0. (+2/+1) lies 1.67 eV above the valence-band top and 1.17 eV below the conduction-band bottom. (+1/0) lies 1.87 eV above the valence-band top and 0.97 eV below the conduction-band bottom. No negative state was found to be stable in the gap (though the crossing (0/−1) lies only 0.20 eV inside the conduction band).", "Counting from the valence-band top, the study from r²SCAN's energies, in HSE06's gap of 2.6 eV, has (+2/+1) at 1.49 eV; (+1/0) at 1.80 eV. That puts (+2/+1) 1.12 eV and (+1/0) 0.81 eV below HSE06's conduction-band bottom.", "At a charge of +2, its 4 nearest Si (at first 1.89 Å away) move about 0.15 Å outwards. At a charge of +1, with one unpaired electron and 52% of the atoms' spin on three Si, its 4 nearest Si (at first 1.89 Å away) move about 0.05 Å outwards. At a charge of 0, its 4 nearest Si (at first 1.89 Å away) move about 0.05 Å inwards.", "The charge +1 is stable by only 0.10 eV, which is within this method's error, so it may not be stable at all."]}, "run_times": {"this_property": ["Our DFT code, r²SCAN DFPT permittivity and Born charges with their ground state (16 atoms, 64 k-points, further k-points of its own for the field's response): 16 s on 16 vCPUs (AMD EPYC).", "Our DFT code, RPA@r²SCAN dielectric matrix at one q-point with its ground state (16 atoms, 16 k-points, 690 empty bands, 150 eV screening cutoff): 20 s on 16 vCPUs (AMD EPYC).", "Our DFT code, DD-RSH-CAM single point (16 atoms, 64 k-points): 18 s on 16 vCPUs (AMD EPYC).", "Our DFT code, DD-RSH-CAM's screened stand-in single point with band energies (16 atoms, 64 k-points, bands at 1 k-point): 31 s on 16 vCPUs (Intel Xeon).", "Our DFT code, r²SCAN single point (16 atoms, 64 k-points): 6 s on 4 vCPUs (Intel Xeon 6975P-C).", "Our DFT code, HSE06 single point with band energies (16 atoms, 64 k-points, bands at 1 k-point): 32 s on 16 vCPUs (Intel Xeon).", "Our DFT code, r²SCAN single point with band energies (16 atoms, 121 k-points, bands at 4 k-points): 5 s on 4 vCPUs (AMD EPYC 9R45).", "Our DFT code, r²SCAN DFPT Γ-point phonons, permittivity and Born charges with their ground state (16 atoms, 64 k-points, further k-points of its own for the field's response): 25 s on 16 vCPUs (AMD EPYC).", "pydefect, finite-size charge corrections, 24 runs: 2 to 3 s each on 4 vCPUs, summing to 54 s.", "Its runs, timed or not, include those on the perfect crystal, and the semilocal search for the defect's structures."]}}